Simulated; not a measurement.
{"formula": "IrPTe", "space_group": "P2_13", "property": "infrared spectrum", "method": {"name": "r²SCAN, from the harmonic vibrations at Γ and the Born charges", "program": "dft", "known_error": "In our tests of r²SCAN on 200 measured infrared and Raman lines of 41 crystals, half of the frequencies were within 1.6% and nine in ten within 7%, soft ones worst, but no intensity was compared with a measurement."}, "notes": ["By symmetry, the optical modes are 3A + 3E, seen in Raman spectra alone; and 8T, seen in both Raman and infrared spectra.", "The lines are at their harmonic, transverse frequencies. Stability away from Γ wasn't calculated. Only some are described one by one, mostly the strongest. Intensities are areas, averaged over directions and for a mole of the formula as it's written. A relative one has the largest as 100, and is null where symmetry forbids the line. Only the main shares of the kinetic energy are given. A line with no motion named may still stretch bonds.", "The values leave out spin–orbit coupling."], "caution": "The crystal's structure or ground state is in some doubt; see the notes after the results.", "values": {"infrared_active_lines": 8, "strongest_line_cm-1": 343, "its_intensity_km_per_mol": 418, "total_intensity_km_per_mol": 1040, "highest_polar_longitudinal_frequency_cm-1": 390, "lines": [{"frequency_cm-1": 111, "symmetry": "A", "relative_intensity": null, "raman_active": true, "kinetic_energy": "Ir 56%, Te 41%"}, {"frequency_cm-1": 158, "symmetry": "T", "relative_intensity": 5, "raman_active": true, "kinetic_energy": "Ir 93%"}, {"frequency_cm-1": 175, "symmetry": "T", "relative_intensity": 20, "raman_active": true, "kinetic_energy": "Te 80%, Ir 18%"}, {"frequency_cm-1": 199, "symmetry": "T", "relative_intensity": 26, "raman_active": true, "kinetic_energy": "Te 71%, Ir 28%"}, {"frequency_cm-1": 209, "symmetry": "T", "relative_intensity": 23, "raman_active": true, "kinetic_energy": "Te 67%, Ir 32%"}, {"frequency_cm-1": 343, "symmetry": "T", "relative_intensity": 100, "raman_active": true, "kinetic_energy": "P 93%", "motion": "stretches Ir–P"}, {"frequency_cm-1": 369, "symmetry": "T", "relative_intensity": 40, "raman_active": true, "kinetic_energy": "P 97%", "motion": "stretches Ir–P"}, {"frequency_cm-1": 384, "symmetry": "T", "relative_intensity": 34, "raman_active": true, "kinetic_energy": "P 92%", "motion": "stretches P–Te"}], "all_absorbing_lines_cm-1": [119, 158, 175, 199, 209, 343, 369, 384], "their_relative_intensities": [2, 5, 20, 26, 23, 100, 40, 34]}, "structure": {"cell": {"a": 6.063}, "sites": [["Ir", "4a", 0.2702, 0.2702, 0.2702], ["P", "4a", 0.8686, 0.8686, 0.8686], ["Te", "4a", 0.6294, 0.6294, 0.6294]], "relaxed_in": "r²SCAN", "starting_structure": "a calculated one from the Alexandria database"}, "ground_state": {"method": "r²SCAN", "program": "dft", "energy_above_hull_meV_per_atom": 7, "magnetic_order": "none"}, "notes_on_the_results": {"notes": ["The Born charges, as means over directions and each element's atoms, are −4.48 for Ir, 2.57 for P and 1.91 for Te. A flat surface's strongest phonon polariton, at which the permittivity is −1, lies at 389 cm⁻¹.", "The remaining notes are on the crystal's structure and ground state.", "Learned potentials relaxed some other structures of this formula and put them higher, and DFT didn't calculate them, so one may still be lower.", "Without spin–orbit coupling, a narrow gap in r²SCAN of a compound of Sb, Te, Hg or Tl can be too wide as well as too narrow."]}, "run_times": {"this_property": ["r²SCAN DFPT Γ-point phonons, permittivity and Born charges with their ground state (12 atoms, 5×5×5 k-mesh, 10×10×10 k-mesh for the field's response in a reduced basis): 6.5 min on 16 vCPUs (Intel Xeon)."]}}